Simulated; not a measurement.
{"formula": "Bi2S6O21", "space_group": "P-1", "property": "vacancy", "of": {"defect": "S vacancy", "site": ["S", "2i", 0.2023, 0.6686, 0.9063], "charge": 0}, "method": {"name": "r²SCAN supercell, relaxed in a fixed cell", "program": "dft", "known_error": "In 25 pure metals the vacancy's energy was 0.3 eV from the measured one on average and up to 1.1 eV off, and five vacancies other than O's in compounds with a gap were 0.2 to 1.1 eV too low; no alloy or metallic compound was checked, and of magnetic compounds only two oxides, whose O vacancies were 0.3 and 0.9 eV too high."}, "notes": ["Those differ slightly, which adds to the error of any difference between the runs, and can by itself fail a check.", "It is in a supercell of 116 atoms that repeats every 11.8 Å.", "In the compound the chemical potential of S is at most its element's, and wherever it is lower, the vacancy costs less by as much.", "Only the neutral defect was calculated, though in a crystal with a gap a charged one may cost less.", "An element's sites are numbered in the order in which the structure lists them.", "The values leave out spin–orbit coupling.", "The remaining notes are on the crystal's structure and ground state.", "With spin–orbit coupling a gap in r²SCAN is usually too narrow, so it needn't be nearer the real one than the gap without."], "caution": "The crystal's structure or ground state is in some doubt; see the notes after the results.", "structure": {"cell": {"a": 6.623, "b": 10.239, "c": 11.66, "alpha": 90.78, "beta": 96.42, "gamma": 94.46}, "sites": [["Bi", "2i", 0.0821, 0.0927, 0.2639], ["Bi", "2i", 0.3326, 0.4138, 0.7196], ["S", "2i", 0.0812, 0.8112, 0.4512], ["S", "2i", 0.1413, 0.445, 0.2375], ["S", "2i", 0.172, 0.1672, 0.9297], ["S", "2i", 0.2023, 0.6686, 0.9063], ["S", "2i", 0.4268, 0.0694, 0.7733], ["S", "2i", 0.4586, 0.7022, 0.5398], ["O", "2i", 0.0028, 0.9106, 0.1304], ["O", "2i", 0.0054, 0.5087, 0.6904], ["O", "2i", 0.0236, 0.422, 0.1108], ["O", "2i", 0.0314, 0.8035, 0.569], ["O", "2i", 0.0747, 0.2476, 0.6344], ["O", "2i", 0.16, 0.9409, 0.42], ["O", "2i", 0.1761, 0.7761, 0.8259], ["O", "2i", 0.1834, 0.1666, 0.0529], ["O", "2i", 0.206, 0.2969, 0.8826], ["O", "2i", 0.2148, 0.3203, 0.2734], ["O", "2i", 0.2256, 0.703, 0.0254], ["O", "2i", 0.2433, 0.0081, 0.707], ["O", "2i", 0.2609, 0.7162, 0.442], ["O", "2i", 0.306, 0.5423, 0.2217], ["O", "2i", 0.3455, 0.5789, 0.8708], ["O", "2i", 0.3702, 0.0881, 0.9049], ["O", "2i", 0.3736, 0.6258, 0.6294], ["O", "2i", 0.4087, 0.0141, 0.2096], ["O", "2i", 0.4178, 0.3733, 0.5282], ["O", "2i", 0.4577, 0.1683, 0.426], ["O", "2i", 0.4846, 0.1992, 0.7338]], "relaxed_in": "r²SCAN", "starting_structure": "a calculated one from the Materials Project"}, "values": {"formation_energy_with_its_atom_put_in_its_element_eV": 6.94, "the_same_with_no_atom_moved_eV": 13.02, "element_as": "orthorhombic S₈ (space group Fddd)", "change_of_net_moment_muB": 2.0}, "ground_state": {"method": "r²SCAN", "program": "dft", "energy_above_hull_meV_per_atom": 0, "magnetic_order": "none"}, "notes_on_the_results": {"notes": ["Of the sites that DFT relaxed, the cheapest is S4.", "Relaxing moves the nearest atoms: 4 O by between 0.17 Å inwards and 0.26 Å outwards. That counts only the distance from the site, and the whole move is up to 1.36 Å. The distances that shorten by 0.4 Å or more, to under 3.6 Å, are 1 O–O from 2.45 to 1.20 Å, 1 O–O from 2.48 to 1.45 Å, 1 Bi–O from 3.72 to 2.92 Å, 1 O–S from 3.32 to 2.47 Å, 1 O–S from 3.93 to 3.51 Å, 3 O–O from 3.37 to 2.84 Å and 4 more, which may include new bonds.", "The crystal's gap in r²SCAN is 4.92 eV, and the vacancy leaves 6.0 electrons in it, about 0.7 eV above the valence band (from 0.4 to 1.0 eV in this cell), and 2.0 empty states in it, about 4.0 eV above the valence band. Further empty levels lie down to about 0.1 eV under the conduction band.", "A learned potential (PET-OMat) gave DFT its first guess. It also pushed the atoms around this vacancy to look for other minima, and found five low ones. One of those led DFT to the form that counts. Such a search can miss a still lower one. Six further starting structures for DFT, on one of the sites, had a new bond or two between the vacancy's anions. Those gave no clearly lower form. Also relaxed: S4 from another pushed guess, 0.04 eV higher (its largest move is O's 1.44 Å, its shortest new contact is O–O at 1.20 Å and its highest filled level lies about 0.9 eV above the valence band); S4 from another pushed guess, 0.14 eV higher (its largest move is O's 1.62 Å, its shortest new contact is O–O at 1.24 Å and its highest filled level lies about 0.5 eV above the valence band); S4 from another pushed guess, 0.19 eV higher (its largest move is O's 1.51 Å, its shortest new contact is O–O at 1.24 Å and its highest filled level lies about 0.5 eV above the valence band); S4 from another pushed guess, 0.26 eV higher; S4 from its first guess, 0.28 eV higher; S4 from a starting structure with bonded anions, 1.70 eV higher. Further sites were relaxed only with that potential, which puts S6, S2, S5 and 2 more higher, though it can misrank them.", "The remaining notes are on the crystal's structure and ground state.", "The ground state's band edges weren't searched for again with spin–orbit coupling, so its gap with that may be too wide.", "Without spin–orbit coupling, a wide gap in r²SCAN of an oxide of Bi is typically within about 10% of the measured edge of absorption."]}, "run_times": {"this_property": ["The learned potential PET-OMat, relaxations of a supercell with a vacancy (115 atoms, 6 defect positions): 6.4 min on 16 vCPUs (AMD EPYC).", "r²SCAN relaxation in a fixed cell, 17 runs (8 k-points): from 1.9 min (116 atoms, 8 steps) to 8.1 min (115 atoms, spin-polarised, 12 steps) on 16 vCPUs (AMD EPYC), summing to 73 min.", "r²SCAN single point, 29 runs: from 17 s (58 atoms, 16 k-points) to 4.0 min (115 atoms, 8 k-points, spin-polarised) on 16 vCPUs (AMD EPYC), summing to 60 min.", "r²SCAN single point, 3 runs (115 atoms, 8 k-points, spin-polarised): 4.5 to 5.7 min each on 16 vCPUs (AMD EPYC), summing to 15 min.", "Together these used 41 vCPU-hours.", "Its runs, timed or not, include those on the perfect crystal, but not any shared ones behind its element's energy."]}}